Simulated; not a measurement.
{"formula": "Sr2Au6GaSi", "space_group": "R-3m", "property": "electric field gradients and quadrupole couplings", "method": {"name": "r²SCAN", "program": "dft", "known_error": "These runs use's own PAW data, which differ from the ground state's."}, "notes": ["The gradients are for atoms at rest. Vzz is the tensor's principal value of largest size. A coupling is the size of eQVzz/h, for the isotope's tabulated quadrupole moment Q (Stone, IAEA, INDC(NDS)-0833, 2021).", "Spin–orbit coupling is left out, which can move the gradients at and beside Au. In our tests it moved some heavy elements' by next to nothing, and Bi's in Bi₂Se₃ by over half."], "caution": "Some of these results are doubtful; see the notes after them.", "values": {"sites": {"Sr": {"Vzz_1e21_V_per_m2": -1.3, "asymmetry": 0.0, "isotope": "87Sr", "quadrupole_coupling_size_MHz": 9.58, "highest_NQR_line_MHz": 1.6}, "Au": {"Vzz_1e21_V_per_m2": -20.5, "asymmetry": 0.35, "Vzz_axis": "towards a neighbouring Si", "isotope": "197Au", "quadrupole_coupling_size_MHz": 271, "highest_NQR_line_MHz": 138}, "Ga": {"Vzz_1e21_V_per_m2": -5.29, "asymmetry": 0.0, "isotope": "69Ga", "quadrupole_coupling_size_MHz": 21.9, "highest_NQR_line_MHz": 10.9}, "Si": {"Vzz_1e21_V_per_m2": 2.17, "asymmetry": 0.0}}}, "structure": {"cell": {"a": 6.74, "c": 17.364}, "sites": [["Sr", "6c", 0, 0, 0.2833], ["Au", "18h", 0.144, 0.856, 0.1093], ["Ga", "3a", 0, 0, 0], ["Si", "3b", 0, 0, 0.5]], "relaxed_in": "r²SCAN", "starting_structure": "a calculated one from the Alexandria database"}, "ground_state": {"method": "r²SCAN", "program": "dft", "energy_above_hull_meV_per_atom": 76, "magnetic_order": "none"}, "notes_on_the_results": {"notes": ["By Löwdin's projections in the DFT code, Au's d orbitals hold 9.67 electrons, and dxy + dx²−y² − (dxz + dyz)/2 − dz² is +0.12, with z along the axis of Vzz. These counts move charge from anions to cations, so they compare only between sites with like neighbours, and to about 0.03 electron. A positive imbalance makes Vzz more positive, but uneven p orbitals, which aren't counted, often outweigh it.", "The gradient at Au is less sure than the known error says. Those of linear gold(I) were 11 to 38% too small, and those of square-planar gold(III) up to 1.9 mm/s off, most of all where the measured one is near zero.", "At Sr, Ga and Si, a coarser mesh of k-points may change the gradient by up to a quarter, or by 0.04 × 10²¹ V/m² where it is small."]}, "run_times": {"this_property": ["r²SCAN single point with electric field gradients (10 atoms, 12×12×12 k-mesh): 79 s on 4 vCPUs (Intel Xeon).", "r²SCAN single point with electric field gradients on a coarser k-mesh as a check (10 atoms, 1,024 k-points): 30 s on 4 vCPUs (AMD EPYC).", "r²SCAN single point (10 atoms, 432 k-points): 35 s on 4 vCPUs (AMD EPYC).", "Together these used 9.6 vCPU-minutes."]}}